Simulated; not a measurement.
{"formula": "LaTaO4", "space_group": "P2_1/c", "property": "relaxed structure and formation energy", "method": {"name": "r²SCAN", "program": "dft", "known_error": "On oxides and halides in our tests, it missed measured formation enthalpies by 0.07 eV per atom and volumes by 1% on average. Its competing phases and elements may have used one too. Put on one zero, their energies agreed within 0.13 meV per atom in nine of ten, but about one magnetic run in fifty ended in another state."}, "notes": ["A learned potential took the relaxation's first steps, and DFT finished it. No distortion of lower symmetry was looked for, except any that an order of spins or orbitals brings, so the crystal may be unstable against one.", "The values with spin–orbit coupling rest on a further run, with no atom moved. All the others leave it out.", "The hull is built from a list of measured and predicted phases of these elements, in the same method. Most of those were relaxed by a learned potential and then loosely by DFT, which in a few left the potential's cell as it was.", "In our tests the cohesive energies of 22 transition metals missed by 0.4 eV per atom on average, and a compound carries its elements' errors in proportion.", "A label such as O1 counts that element's sites, in the structure's order.", "The formation energy is relative to double hcp La, bcc Ta and O₂ molecules.", "In a wide-gap oxide of Ti, V, Nb, Ta, Mo or W, the gap in r²SCAN is typically 0 to 15% below the measured edge of absorption, by our tests."], "structure": {"cell": {"a": 7.67, "b": 5.576, "c": 7.822, "beta": 101.4}, "sites": [["La", "4e", 0.1552, 0.2275, 0.4027], ["Ta", "4e", 0.3329, 0.7344, 0.197], ["O", "4e", 0.1183, 0.5171, 0.1686], ["O", "4e", 0.1649, -0.01, 0.1368], ["O", "4e", 0.332, 0.6662, 0.9479], ["O", "4e", 0.4474, 0.083, 0.7894]], "relaxed_in": "r²SCAN", "before_relaxation": {"source": "a measured one from the Crystallography Open Database", "space_group": "P2_1/c", "cell": {"a": 7.628, "b": 5.578, "c": 7.82, "beta": 101.53}, "sites": [["La", "4e", 0.1588, 0.2257, 0.4036], ["Ta", "4e", 0.3314, 0.7356, 0.1993], ["O", "4e", 0.1217, 0.5157, 0.1755], ["O", "4e", 0.1648, 0.0053, 0.1408], ["O", "4e", 0.3294, 0.6713, 0.9382], ["O", "4e", 0.4493, 0.0779, 0.7896]]}}, "values": {"formation_energy_eV_per_atom": -3.521, "energy_above_hull_meV_per_atom": 0, "cohesive_energy_eV_per_atom": 7.4, "band_gap_eV": 3.98, "gap_is_direct": false, "least_direct_gap_eV": 4.09, "density_g_per_cm3": 7.78, "volume_Å3_per_atom": 13.66, "magnetic_order": "none", "formation_energy_with_spin_orbit_eV_per_atom": -3.519, "band_gap_with_spin_orbit_eV": 3.93, "least_direct_gap_with_spin_orbit_eV": 4.03, "dimensions_of_bonding": 3, "is_polar": false, "nearest_neighbours_Å": {"Ta–O": 1.92, "La–O": 2.37}, "neighbours": {"La": "8 O at 2.37 to 2.82 Å [1 more O at 3.48 Å]", "Ta": "6 O at 1.92 to 2.04 Å [TaO₆ octahedron, angles 79 to 99°]", "O1": "1 Ta at 2.02 Å and 3 La (1 at 2.37, 1 at 2.42 and 1 at 2.55 Å)", "O2": "1 Ta at 1.92 Å and 3 La (1 at 2.41, 1 at 2.48 and 1 at 2.82 Å)", "O3": "2 Ta at 1.98 and 2.04 Å (153° apart) and 1 La at 2.57 Å", "O4": "2 Ta at 1.95 and 2.04 Å (141° apart) and 1 La at 2.78 Å"}, "shortest_distances_of_other_pairs_Å": {"La–Ta": 3.54, "Ta–Ta": 3.77, "La–La": 3.92}, "lowest_mixture_of_other_formulas": [{"formula": "LaTa3O9", "space_group": "P2_1/m", "share_of_atoms": 0.542, "formation_energy_eV_per_atom": -3.315, "structure_is_by_analogy": true}, {"formula": "La3TaO7", "space_group": "Cmcm", "share_of_atoms": 0.458, "formation_energy_eV_per_atom": -3.646, "structure_is_from": "the Materials Project"}], "energy_above_that_mixture_meV_per_atom": -54}, "measured": ["Measured at an unlisted temperature: a = 7.628 Å, b = 5.578 Å, c = 7.820 Å and β = 101.53° (Vullum et al., Journal of Solid State Chemistry 181, 2580, 2008; COD 1528966). The relaxed volume is 0.6% larger. In the measured cell, the relaxed fractional coordinates put every atom within 0.10 Å of its measured place.", "The measured static permittivity is 21.2, at room temperature, by infrared reflectivity, on a polycrystal (Dias et al., Journal of Alloys and Compounds, 2017).", "The measured electronic permittivity is 4.63, at room temperature, by infrared reflectivity, on a polycrystal (Dias et al., Journal of Alloys and Compounds, 2017).", "Measured: volume 13.59 Å³/atom (diffraction).", "Measured: volume 13.63 Å³/atom (diffraction)."], "notes_on_the_results": {"notes": ["Through its 8 O, La shares edges with 6 La and 4 Ta, and corners with 2 Ta. Through its 6 O, Ta shares edges with 4 La, and corners with 2 La and 4 Ta (Ta–O–Ta 141 to 153°).", "Another structure of this formula, one built by analogy with a form of NdTaO₄, in space group P2/c, lies 3 meV per atom above the crystal, which counts as a tie, and has nearly the same volume.", "The relaxed crystal is itself among the listed phases, one from the Materials Project, and the Materials Project or the COD lists a sample in its space group.", "No moments survive from a start with parallel spins.", "The band gap is indirect, from a point near k = (0.32, 0, −0.37) to Γ. The least direct gap lies at Γ. Here k is in the reciprocal axes of the conventional cell."]}, "run_times": {"relaxation_and_ground_state": ["r²SCAN single point, 3 runs (24 atoms): from 11 s (24 k-points) to 22 s (120 k-points) on 4 vCPUs (Intel Xeon 6975P-C), summing to 47 s.", "r²SCAN relaxation (24 atoms, 32 k-points, 7 steps): 30 s on 4 vCPUs (Intel Xeon 6975P-C).", "r²SCAN single point with band energies (24 atoms, 32 k-points, bands at 92 k-points): 3 s on one H100 GPU.", "r²SCAN single point with band energies, 2 runs (24 atoms, 32 k-points): 17 s (bands at 34 k-points) and 18 s (bands at 37 k-points) on 4 vCPUs (AMD EPYC 9R45).", "r²SCAN+SOC single point with band energies (24 atoms, 24 k-points, bands at 15 k-points): 55 s on 4 vCPUs (Intel Xeon 6975P-C).", "Together these used 11 vCPU-minutes and 3 s of an H100."]}}